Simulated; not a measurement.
{"what": "The least recoil energy that knocks SiCl(OH) off a surface, as in sputtering and in the ion step of plasma atomic layer etching", "surface": "a rearranged form of amorphous SiO₂ with OH, then modified (added HCl: 2 in the cell, or 1.4 per nm²)", "kick": "It's given to the group SiCl(OH), led by its Si, along the outward normal. All its atoms get the same velocity, whereas a real collision usually hits one. Of a recoil of the Si alone, only 35% would be the motion of the group as a whole, so its threshold could be quite different.", "series": "Other records change the material, its ending, the modifier, its coverage, the kicked atoms or the angle.", "method": "Born–Oppenheimer molecular dynamics in plane-wave PAW DFT, with r²SCAN in VASP, a cutoff of 400 eV and no dipole correction. It has Γ alone, Gaussian smearing of 0.08 eV, whose free energy it follows, and the PAW files Cl, H, O and Si.", "search": "The kicked atoms are given one common velocity, and the rest start still, at 0 K. Velocity Verlet moves them on VASP's forces, with no thermostat and a time step that keeps each move under about 0.1 Å. As bonds stretch, the electrons are solved again from spin-polarised starts, and a lower state is taken. A trial near the threshold then goes back to about where that state became the lower. The energy that it still gains is added to the outward motion of the kicked atoms and their ligands. A trial ends once the leading atom has turned back, or has come clear, with whatever it carries, by 2.5 Å more than the covalent radii's sum and at least 4 Å, or by 0.8 Å less once it's over the whole slab and pulled by under 0.2 eV/Å. One that does neither in 1.6 ps or 700 steps, or that nears the slab's next image, counts as not leaving. One that is clear counts as leaving if it has energy to spare. That is its kinetic energy along the normal, less the binding that remains and the numerical drift of the total energy, of which a hot molecule, or one with atoms that weren't kicked, is charged only its rise's share. The binding comes from the slab and the fragment calculated apart, each neutral and as it stands. Kicks are tried until one that takes it off and one that doesn't lie within 6%. That assumes that a stronger kick never does less, which can fail where the atom runs into others or can take them with it. Where that seemed likely, a weaker kick was tried too.", "limits": "This is one site and one direction, and counts only the first flight. What leaves is taken to be neutral, and the electrons stay in their lowest state that was found. Their total spin is free to change, which a real flight may be too quick for, and would then cost more. There are no vibrations, which would spread the threshold, and no spin–orbit coupling, which would lower it for a heavy open-shell atom. It isn't the ion energy at which sputtering begins, since an ion passes on only part of its energy, and that has to be turned outwards.", "check_against_measurements": "Three thresholds in r²SCAN were checked against electron-beam damage. A threshold's largest part is the energy to free an atom, which was checked by 24 elements' cohesive energies, without zero-point or spin–orbit terms. In r²SCAN those are a mean of 0.36 eV (6%) off, and the differences between elements 0.51 eV (25%), of which 94% have the right sign. The three thresholds meet the marks that were set beforehand, and those differences miss theirs, of 20%. Neither check has a surface of this sort, so it's unchecked.", "slab": "Cl₂H₁₄O₆₀Si₂₉, over 145 Å². The slab was cut from a glass that the learned potential PET-MAD-S 1.6 quenched from the melt, and that r²SCAN+rVV10 relaxed to zero stress. Its lower part is held, and the cut bonds there are capped with H or OH. That potential chose which silanols to condense, and annealed the top, and r²SCAN+rVV10 then chose among several forms. This is one patch of 1.5 nm² of one glass, whose sites differ from each other and from other patches'. It has strained small rings, and hollows about 5 Å deep. All that, and any count in its name, describes the surface as it was first made. A further search with nothing added, on learned potentials and then in DFT, found a rearranged form, which is the start here. Its energy against the first, in eV a cell, is -1.62 in r²SCAN+rVV10, -2.00 in RPBE and -1.62 in rev-vdW-DF2. Back bonds broken: 3 Si–O. New ones: 2 Si–O. A real surface needn't have this form. The modified layer is the lowest, in r²SCAN+rVV10 in our DFT code, of those that learned potentials proposed after 3,295 trial structures. A plasma leaves a layer that is less ordered, and often thicker. Its lattice is r²SCAN+rVV10's, from our DFT code. Its free atoms were relaxed in r²SCAN in VASP, to a largest force of 0.03 eV/Å.", "threshold_in_r²SCAN": {"eV": 17.4, "between_eV": [16.91, 17.84], "found": "as the middle of those two kicks, to within 2.7%", "the_Si_leaves_just_above_it_as": "SiClO(OH)"}, "the_kicked_atoms": {"about": "In r²SCAN, before the kick. Bonds are judged by distance, up to 1.25 times the covalent radii's sum, but none is counted between a compound's cations, and only one for an H on a non-metal. Bader's charges scatter by about 0.1 e between like atoms.", "kicked_mass_Da": 80.5, "depth_of_the_Si_under_the_highest_atom_Å": 2.65, "bonds_to_the_rest_Å": {"Si–O": [1.61, 1.62]}, "bonds_within_the_group_Å": {"Si–O": [1.61], "Si–Cl": [2.03], "O–H": [0.99]}, "Bader_charges_e": {"the_kicked_Si": 3.16, "the_whole_group": 1.6, "mean_of_the_atoms_that_hold_it": {"O": -1.62}}, "the_slab's_gap_on_these_k_points_eV": 6.42}, "frozen_removal_energy": {"about": "The energy to take the kicked atoms far away with every atom frozen, theirs and the slab's, as single points on the r²SCAN structure. The slab and the free atoms are each neutral, and each the lowest that a few starting spins led to. The other methods start from r²SCAN's electronic states, and only rVV10 has long-range dispersion. Nothing relaxes, so it's more than a desorption energy.", "eV": {"r²SCAN": 11.14, "r²SCAN+rVV10": 11.42, "PBEsol": 11.0, "RPBE": 9.83, "HSE06": 10.89}, "the_methods": "agree that it costs energy", "spread_eV": 1.59, "spread_%_of_r²SCAN's": 14.3, "moments_in_r²SCAN_μB": {"free SiCl(OH)": 0, "the slab that is left": 2.0}}, "trials_in_r²SCAN": [{"kick_eV": 15.89, "outcome": "the Si turned back", "after_fs": 118, "steps_calculated": 79, "highest_rise_of_the_group's_centre_Å": 2.44, "gained_by_changes_of_spin_state_eV": 0.04, "drift_of_the_total_energy_%_of_the_kick": 1.9}, {"kick_eV": 16.91, "outcome": "the Si turned back", "after_fs": 130, "steps_calculated": 89, "highest_rise_of_the_group's_centre_Å": 2.7, "gained_by_changes_of_spin_state_eV": 0.04, "drift_of_the_total_energy_%_of_the_kick": 2.0}, {"kick_eV": 17.84, "outcome": "SiClO(OH) leaves", "after_fs": 254, "steps_calculated": 178, "highest_rise_of_the_group's_centre_Å": 3.93, "binding_that_remains_eV": 0.04, "spare_eV": 0.14, "gained_by_changes_of_spin_state_eV": 0.01, "drift_of_the_total_energy_%_of_the_kick": 4.0}, {"kick_eV": 18.82, "outcome": "SiClO(OH) leaves", "after_fs": 179, "steps_calculated": 122, "highest_rise_of_the_group's_centre_Å": 4.53, "kinetic_energy_along_the_normal_eV": 1.42, "binding_that_remains_eV": 0.03, "spare_eV": 1.16, "gained_by_changes_of_spin_state_eV": 0.01, "drift_of_the_total_energy_%_of_the_kick": 2.9}, {"kick_eV": 19.86, "outcome": "SiClO(OH) leaves", "after_fs": 159, "steps_calculated": 110, "highest_rise_of_the_group's_centre_Å": 4.76, "kinetic_energy_along_the_normal_eV": 2.5, "binding_that_remains_eV": 0.06, "spare_eV": 2.24, "gained_by_changes_of_spin_state_eV": 0.01, "drift_of_the_total_energy_%_of_the_kick": 2.1}], "the_slowest_flight_that_left": {"about": "In r²SCAN, after the kick of 17.84 eV. The rise, the kinetic energy and the pull are along the normal, for the centre of mass of the kicked atoms with any ligands that hung on them, less any that have broken away. Their moment is that within the PAW spheres, which hold only part of it.", "columns": ["fs", "rise_Å", "kinetic_energy_eV", "the_cell's_potential_energy_eV", "pull_back_eV_per_Å", "moment_μB"], "rows": [[8.22, 0.52, 15.18, 2.33, 8.22, 0.0], [16.79, 1.0, 10.88, 5.17, 9.31, 0.0], [28.77, 1.53, 6.07, 8.12, 8.34, 0.0], [43.65, 2.02, 3.47, 10.65, 2.22, 0.0], [64.61, 2.53, 1.5, 12.58, 4.18, 0.11], [108.78, 3.0, 0.09, 12.79, 0.76, 0.0], [170.2, 3.51, 0.55, 11.94, 1.29, 0.0]], "hardest_pull_eV_per_Å": 9.31, "at_a_rise_of_Å": 1.0, "as_SiClO(OH)_comes_clear": {"angle_from_the_normal_deg": 41, "kinetic_energy_of_its_sideways_motion_eV": 0.27, "kinetic_energy_of_its_rotation_and_vibration_eV": 2.19, "kinetic_energy_of_the_slab_eV": 4.65, "largest_move_of_an_atom_of_the_slab_Å": 2.04}}, "tests_of_the_method": {"The frozen removal energy in r²SCAN on a shifted 2×2 mesh": {"eV": 11.14, "difference_eV": 0.0, "difference_%": 0.0}, "The frozen removal energy in r²SCAN with harder or semicore PAW files at 600 eV": {"eV": 11.05, "difference_eV": -0.08, "difference_%": -0.8}}, "structure": {"about": "In Å, with atoms counted from 0.", "cell": [[12.048, 0.0, 0.0], [-0.184, 12.041, 0.0], [0.0, 0.0, 25.2]], "symbols": ["O", "Si", "Si", "Si", "O", "Si", "O", "O", "O", "O", "O", "O", "O", "O", "O", "O", "Si", "Si", "Si", "Si", "Si", "O", "O", "O", "O", "O", "H", "H", "O", "O", "H", "H", "H", "H", "Si", "Si", "O", "O", "O", "O", "O", "Si", "O", "O", "O", "O", "Si", "Si", "O", "Si", "Si", "O", "O", "O", "Si", "O", "O", "Si", "O", "O", "Si", "O", "Si", "Si", "Si", "O", "Si", "O", "O", "O", "O", "O", "O", "O", "O", "O", "O", "Si", "O", "O", "Si", "Si", "O", "O", "Si", "O", "Si", "Si", "O", "O", "O", "O", "O", "O", "O", "H", "H", "H", "H", "H", "Cl", "H", "H", "Cl", "H"], "positions": [[8.161, 3.645, 3.092], [6.606, 3.958, 3.436], [6.571, 8.685, 3.449], [0.771, 0.764, 3.654], [7.192, 10.182, 3.744], [9.444, 3.98, 4.027], [5.076, 8.57, 4.086], [7.549, 7.546, 4.092], [5.941, 2.668, 4.148], [2.237, 0.405, 4.21], [6.488, 5.182, 4.481], [9.145, 0.083, 4.704], [11.695, 0.874, 4.784], [9.067, 5.368, 4.81], [3.884, 10.753, 4.875], [9.703, 2.679, 4.951], [7.654, 6.183, 4.968], [7.948, 10.878, 5.0], [10.2, 1.178, 5.301], [4.285, 9.267, 5.312], [3.326, 0.06, 5.346], [8.806, 9.659, 5.647], [2.968, 8.441, 5.835], [6.863, 11.426, 6.101], [5.329, 9.28, 6.562], [2.308, 11.819, 6.685], [5.891, 4.253, 2.189], [6.495, 8.504, 2.0], [0.771, 2.226, 2.933], [0.269, 11.59, 2.618], [10.634, 4.226, 3.212], [2.94, 4.14, 3.884], [1.397, 2.37, 2.221], [11.44, 11.547, 2.236], [2.854, 4.254, 5.334], [5.277, 2.542, 5.613], [4.442, 1.172, 5.631], [2.706, 5.832, 5.599], [4.252, 3.735, 5.97], [1.637, 3.435, 6.053], [7.497, 6.43, 6.548], [2.978, 7.023, 6.629], [6.487, 2.611, 6.656], [10.226, 1.101, 6.924], [4.459, 6.912, 7.3], [11.47, 3.335, 7.537], [1.038, 3.217, 7.552], [6.975, 11.554, 7.722], [8.839, 3.209, 7.804], [10.23, 2.38, 7.937], [7.378, 2.525, 7.981], [1.85, 6.963, 7.776], [7.693, 0.951, 8.227], [8.117, 10.449, 8.11], [2.08, 0.263, 8.164], [1.438, 1.755, 8.114], [0.835, 11.216, 8.721], [11.488, 10.438, 8.942], [5.578, 11.356, 8.511], [3.207, 12.378, 9.096], [1.43, 5.946, 8.965], [11.952, 6.329, 9.367], [4.622, 11.921, 9.722], [10.431, 0.716, 10.59], [2.119, 7.207, 11.539], [5.507, 1.116, 10.479], [11.5, 7.555, 10.353], [2.361, 6.21, 10.271], [3.034, 8.522, 11.358], [11.655, 8.984, 9.616], [1.583, 4.407, 8.509], [9.027, 0.521, 11.355], [4.371, 10.744, 10.795], [7.794, 9.971, 10.941], [10.567, 11.332, 9.92], [7.369, 2.582, 11.638], [10.391, 1.895, 9.473], [9.234, 9.615, 7.228], [10.7, 10.22, 7.527], [9.193, 8.085, 7.725], [5.199, 8.258, 7.855], [7.942, 7.078, 7.948], [6.656, 7.929, 8.449], [4.295, 8.824, 9.062], [4.365, 9.128, 10.667], [10.0, 7.213, 10.828], [8.794, 6.118, 10.668], [6.057, 2.624, 10.655], [7.535, 6.401, 11.615], [5.688, 8.512, 11.365], [4.844, 3.52, 11.213], [8.371, 6.042, 9.09], [6.569, 3.174, 9.207], [9.273, 4.62, 11.135], [0.535, 7.58, 11.579], [4.986, 4.404, 11.567], [6.875, 7.111, 11.495], [6.485, 9.121, 11.298], [7.975, 3.355, 11.588], [10.02, 4.208, 10.684], [11.916, 1.226, 11.875], [8.094, 10.827, 11.3], [7.985, 10.022, 9.99], [2.641, 6.26, 13.239], [8.416, 1.277, 11.545]], "held_atoms": [0, 1, 2, 3, 4, 5, 6, 7, 8, 9, 10, 11, 12, 13, 14, 15, 16, 17, 18, 19, 20, 21, 22, 23, 24, 25, 26, 27, 28, 29, 30, 31, 32, 33], "kicked_atoms": [63, 71, 104, 100], "direction_of_the_kick": [0, 0, 1], "moves_of_over_0.2_Å_by_the_end_of_the_trial_at_17.84_eV": {"O 39": [0.1, -0.02, 0.26], "O 42": [0.05, -0.3, 0.08], "O 43": [-0.39, -0.06, -0.14], "O 45": [0.15, -0.9, 0.57], "Si 46": [0.08, -0.18, 0.28], "Si 47": [-0.02, -0.32, 0.03], "O 48": [0.09, -0.54, 0.7], "Si 49": [-0.03, -0.75, 0.31], "Si 50": [-0.03, -0.37, 0.14], "O 52": [-0.08, -0.36, 0.24], "O 53": [0.0, -0.32, -0.03], "O 55": [0.53, 0.05, 0.25], "O 56": [-0.22, 0.56, 0.15], "Si 57": [-0.26, 0.62, -0.15], "O 58": [0.04, -0.36, 0.09], "O 59": [0.05, -0.42, 0.01], "Si 60": [-0.46, 0.06, -0.19], "O 61": [-0.3, 0.62, -0.5], "Si 62": [0.06, -0.22, 0.01], "Si 63": [1.6, -1.23, 4.42], "Si 64": [-0.3, 0.25, -0.32], "O 65": [-0.09, -0.06, -0.29], "Si 66": [-0.18, 0.6, -0.38], "O 67": [-0.62, -0.05, -0.07], "O 68": [0.0, -0.05, -0.34], "O 69": [-0.48, 0.82, 0.18], "O 70": [-0.47, 0.03, 0.12], "O 71": [2.39, 0.07, 2.53], "O 72": [0.18, -0.09, 0.15], "O 73": [0.42, -0.27, 0.58], "O 74": [2.52, -0.4, 5.74], "O 75": [-0.13, -0.68, 0.03], "O 76": [0.02, -1.52, -0.3], "O 79": [0.15, -0.12, -0.13], "O 85": [-0.09, 0.56, -0.24], "Si 86": [0.36, 0.22, 0.03], "Si 87": [0.04, -0.21, 0.03], "O 88": [0.48, 0.11, 0.2], "O 90": [0.27, -0.1, 0.21], "O 92": [0.01, -0.21, 0.06], "O 93": [1.14, 0.72, -0.26], "O 94": [-0.15, 0.58, -0.48], "H 95": [0.1, -0.04, -0.36], "H 96": [0.4, 0.02, 0.33], "H 97": [0.08, -0.18, 0.05], "H 98": [-0.95, -1.48, 1.02], "H 99": [0.45, 0.23, 0.51], "Cl 100": [-1.29, -2.63, 4.22], "H 101": [0.72, -1.84, -0.06], "H 102": [0.31, 0.4, 0.89], "Cl 103": [-0.8, 0.51, -0.06], "H 104": [2.07, -0.98, 2.32]}}, "run_times": ["r²SCAN relaxation in VASP (105 atoms): 695 s on 32 vCPUs (AMD EPYC).", "single point in VASP (r²SCAN), 9 runs (100 to 105 atoms): 44 to 846 s each on 32 vCPUs (AMD EPYC, Intel Xeon).", "single points of a free atom or molecule in VASP, in several spin states (r²SCAN), 5 runs (4 to 5 atoms): 48 to 206 s each on 16 vCPUs (AMD EPYC, Intel Xeon).", "a leg of a r²SCAN trajectory in VASP, 8 runs (105 atoms): 1,556 to 5,147 s each on 32 vCPUs (AMD EPYC, Intel Xeon).", "single points in VASP (r²SCAN, r²SCAN+rVV10, PBEsol, RPBE), 2 runs (101 to 105 atoms): 90 to 312 s each on 32 vCPUs (AMD EPYC).", "single points of a free atom or molecule in VASP, in several spin states (r²SCAN, r²SCAN+rVV10, PBEsol, RPBE) (4 atoms): 67 s on 16 vCPUs (AMD EPYC).", "r²SCAN single point in VASP, with Bader's charges by critic2 (105 atoms): 88 s on 32 vCPUs (Intel Xeon).", "single points in VASP (r²SCAN, HSE06), 2 runs (101 to 105 atoms): 464 to 741 s each on 32 vCPUs (AMD EPYC).", "single points of a free atom or molecule in VASP, in several spin states (r²SCAN, HSE06) (4 atoms): 52 s on 16 vCPUs (AMD EPYC)."]}